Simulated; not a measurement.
{"material": "amorphous C₈₁H₁₉ at 2.482 g/cm³", "nominal_atomic_percent": {"C": 81.0, "H": 19.0}, "how_its_cells_were_made": "Learned potentials (NEPs) cooled 6 melts of about 116 atoms (starting temperature 4000 K) at 35 to 140 K/ps, at the stated density. Of several coolings of each, the amorphous one of lowest energy was annealed by the learned potential PET-MAD. The amorphous ones were 6 from NEP89. VASP, in r²SCAN+rVV10 without spin, then relaxed each glass's atoms at 0 K. Springs hindered gas molecules from forming while it was hot. The density is an input. So fast a quench leaves far more dangling bonds than a real film has, and the composition may really crystallise or unmix.", "cell": "Number 1 of 6. One cell's values scatter about the glass's.", "atoms_in_the_cell": {"C": 94, "H": 22}, "structure": {"method": "A learned potential's quench, last relaxed in r²SCAN+rVV10 by our DFT code.", "cubic_cell_side_angstrom": 9.166, "positions_angstrom": {"C": [[7.69, 1.68, 3.4], [1.52, 3.35, 7.04], [4.95, 5.64, 5.78], [1.02, 2.84, 8.29], [0.76, 8.36, 1.53], [3.07, 1.53, 7.22], [8.86, 0.11, 8.28], [3.96, 0.92, 0.23], [8.13, 8.86, 6.0], [3.79, 4.61, 7.72], [3.66, 2.68, 1.87], [7.29, 7.73, 3.83], [5.04, 3.36, 1.55], [5.49, 1.51, 4.49], [2.91, 6.85, 2.09], [6.97, 4.45, 2.95], [6.24, 2.08, 3.5], [2.07, 3.73, 4.58], [1.12, 5.36, 2.53], [0.35, 6.6, 6.86], [3.47, 7.36, 8.92], [2.68, 2.28, 4.96], [8.18, 5.53, 1.02], [1.78, 7.82, 2.27], [5.83, 3.4, 2.89], [4.31, 1.34, 6.51], [2.68, 7.69, 4.55], [0.32, 8.6, 3.95], [3.62, 6.65, 3.73], [3.79, 8.13, 6.64], [8.69, 6.11, 7.9], [8.81, 8.8, 2.46], [3.37, 9.07, 4.43], [2.1, 5.71, 1.55], [8.38, 1.11, 2.14], [7.07, 2.65, 6.53], [4.86, 4.73, 0.88], [1.16, 1.17, 0.75], [6.8, 1.33, 7.3], [7.33, 5.91, 7.39], [6.1, 5.45, 7.96], [6.11, 6.34, 5.35], [9.17, 0.17, 6.78], [5.73, 0.23, 5.25], [5.36, 1.33, 7.67], [3.03, 1.58, 8.55], [1.39, 7.57, 3.68], [4.31, 2.24, 5.27], [4.03, 1.27, 1.52], [8.4, 7.99, 4.82], [3.81, 5.52, 4.93], [2.35, 1.04, 4.12], [0.75, 9.11, 0.23], [7.45, 1.34, 0.88], [6.77, 0.04, 6.39], [0.99, 0.84, 5.97], [4.92, 0.14, 8.58], [5.96, 5.43, 0.17], [7.57, 7.95, 2.54], [1.92, 2.2, 0.06], [0.34, 4.17, 2.35], [0.23, 5.55, 4.69], [6.05, 7.14, 4.2], [0.28, 3.65, 6.26], [2.5, 4.58, 0.67], [8.15, 4.59, 2.05], [4.31, 9.14, 5.7], [0.88, 6.15, 3.61], [0.99, 3.04, 1.97], [1.74, 6.94, 7.08], [3.96, 7.29, 1.15], [8.72, 2.68, 8.27], [4.14, 8.17, 7.97], [2.31, 3.18, 1.19], [1.47, 5.87, 0.18], [0.5, 1.76, 1.81], [6.91, 6.26, 0.87], [4.99, 5.13, 7.1], [0.01, 5.8, 0.02], [7.94, 1.33, 8.56], [8.39, 3.13, 6.89], [2.22, 6.79, 8.46], [3.73, 4.63, 9.1], [2.88, 4.61, 5.46], [6.6, 7.39, 1.56], [4.96, 7.13, 3.3], [2.65, 7.48, 6.11], [1.04, 0.57, 4.62], [7.31, 6.22, 6.05], [5.14, 7.47, 1.92], [2.02, 1.9, 6.31], [0.63, 4.25, 5.01], [8.69, 6.58, 5.57], [2.73, 4.27, 6.81]], "H": [[8.27, 3.4, 8.98], [7.35, 4.39, 3.97], [8.22, 8.39, 8.39], [6.58, 0.71, 1.04], [7.87, 1.0, 4.23], [3.53, 2.79, 2.94], [6.31, 3.37, 6.84], [8.25, 2.58, 3.68], [7.12, 2.36, 1.04], [5.17, 2.26, 8.21], [4.57, 5.33, 1.74], [5.77, 8.92, 9.12], [4.66, 3.25, 5.45], [6.45, 5.39, 2.89], [6.33, 8.4, 7.0], [6.98, 2.55, 5.46], [2.37, 1.19, 3.06], [5.1, 3.84, 3.58], [2.29, 3.96, 3.56], [4.03, 9.04, 3.57], [4.75, 0.79, 2.17], [5.54, 2.74, 0.82]]}}, "density": {"method": "It's an input.", "g_per_cm3": 2.48}, "pressure": {"method": "The static pressure at that density, in r²SCAN+rVV10 by our DFT code.", "known_error": "It was within 1.5 GPa of VASP's in 19 films. It depends on the quench, and isn't a prediction of a deposited film's stress.", "gpa": 5.1}, "thermal_conductivity": {"method": "Calculated by the harmonic theory of Allen and Feldman, in r²SCAN+rVV10 without spin, by our plane-wave PAW DFT code. That relaxed the cell's atoms again at its volume, to 0.003 eV/Å, and found its force constants by perturbation theory, at 500 eV and the k-point (¼, ¼, ¼). They were interpolated to 4×4×4 wavevectors. The long-ranged forces of the Born charges are left out in this cell, where the filled and empty levels at that k-point, which may be a defect's, lie within 0.5 eV, and the levels there are smeared by 0.05 eV. A mode's diffusivity sums its couplings to the others by the heat flux, and we gave that sum's delta function a Gaussian's standard deviation of 2.8 meV, which is four spacings of the lower half of the modes. The modes have Bose–Einstein statistics, and the structure is frozen at every temperature. Anharmonicity, the long free paths of sound waves, any electrons' heat and a film's interfaces are left out.", "known_error": "It failed its check, and can read far too low. For 17 films of silicon nitride, silicon and carbon at room temperature, it gave a median 0.7 of the measured value, and 0.4 to 1.0 for eight in ten. It told them apart no better than one constant does. Hydrogenated silicon came out at a third of the measured value, and a bulk diamond-like carbon at under a tenth. Three carbon films read 0.8 to 1.5 at room temperature, and 0.4 to 0.9 at 100 K.", "cautions": ["Some of these results are doubtful; see the notes after them."], "at_300_k_w_per_m_k": 1.74, "along_x_y_and_z_at_300_k_w_per_m_k": [2.3, 1.25, 1.66], "by_temperature_w_per_m_k": {"100 K": 0.433, "150 K": 0.79, "200 K": 1.14, "250 K": 1.46, "300 K": 1.74, "400 K": 2.15, "500 K": 2.43, "600 K": 2.62}, "notes_on_the_results": {"cautions": ["In this cell, halving or doubling the Gaussian changes the value at 100 K by 27%."]}}, "run_times": ["r²SCAN+rVV10 relaxation, perturbation theory and Allen–Feldman sums in our DFT code (116 atoms): 374 s on 16 vCPUs (AMD EPYC)."]}